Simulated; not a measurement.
{"formula": "DyMg", "space_group": "Pm-3m", "property": "electron–phonon coupling and superconductivity", "method": {"name": "Harmonic phonons and their coupling to the electrons by linear response in r²SCAN, without spin–orbit coupling, and then the isotropic Eliashberg equations, with an assumed μ* of 0.13, the conventional value (arXiv:cond-mat/9604124), which we take at the phonons' root mean square energy", "program": "our DFT code", "known_error": "In our tests on 39 superconductors it gave 0.3 to 5.5 times the measured transition temperature, and typically 1.3 times, on 20 its λ was typically 1.5 times the value inferred from experiment, and a few metals that hardly superconduct, or don't, got transitions of up to 12 K, but no crystal in those tests has 4f moments."}, "notes": ["The mesh of phonons stands for a supercell 16 Å wide. The electrons' smearing of 0.4 eV, with which the phonons were calculated, can hide a weak charge-density wave. For the sums over the Fermi surface, the phonons and their coupling were interpolated onto a much denser mesh.", "The 4f moments of Dy, which would break the pairs and could remove any transition, are left out.", "Our own script gets the gap at 0 K, which is Δ and not 2Δ, from the isotropic transition by Mitrović's fit, the coherence length from that gap, and the penetration depth from λ and the plasma energy, as means over directions for a crystal without defects.", "The remaining notes are on the crystal's structure and ground state.", "Dy is calculated as trivalent, with its 4f electrons held in the core, so their moment and levels are left out. Its PAW file is pslibrary's, regenerated with an added f projector that was set by agreement with VASP."], "caution": "Some of these results are doubtful; see the notes after them.", "structure": {"cell": {"a": 3.789}, "sites": [["Dy", "1a", 0, 0, 0], ["Mg", "1b", 0.5, 0.5, 0.5]], "relaxed_in": "r²SCAN", "starting_structure": "a measured one from the Crystallography Open Database"}, "values": {"electron_phonon_coupling_lambda": 0.52, "lambda_by_the_element_that_moves": {"Dy": 0.34, "Mg": 0.18}, "three_lowest_branches_share_of_lambda_percent": 68, "most_strongly_coupled_share_of_the_zone_that_gives_half_of_lambda_percent": 41, "superconducting_temperature_without_4f_moments_K": 0.86, "superconducting_temperature_at_other_mu_star_without_4f_moments_K": {"0.10": 1.4, "0.16": 0.47}, "superconducting_temperature_anisotropic_without_4f_moments_K": 0.99, "superconducting_temperature_by_mcmillans_formula_without_4f_moments_K": 1.1, "superconducting_temperature_by_allen_and_dynes_formula_without_4f_moments_K": 1.1, "superconducting_gap_without_4f_moments_meV": 0.13, "london_penetration_depth_without_4f_moments_nm": 60, "coherence_length_without_4f_moments_nm": 380, "sommerfeld_coefficient_with_phonon_enhancement_mJ_per_K2_per_mol_of_formula_units": 9.3, "states_of_both_spins_at_fermi_level_per_eV_per_atom": 1.3, "plasma_energy_eV": 4.1, "root_mean_square_fermi_speed_1e6_m_per_s": 0.37, "coupling_weighted_logarithmic_mean_phonon_energy_meV": 10, "coupling_weighted_root_mean_square_phonon_energy_meV": 16, "lambda_times_mean_square_phonon_energy_meV2": 130, "phonon_energy_below_which_half_of_lambda_lies_meV": 8.7, "highest_phonon_energy_meV": 28}, "ground_state": {"method": "r²SCAN", "program": "our DFT code", "energy_above_hull_meV_per_atom": 0, "magnetic_order_without_4f_moments": "none"}, "notes_on_the_results": {"notes": ["The anisotropic transition temperature is from equations that let the gap vary over the Fermi surface, and follow the density of states away from the Fermi level. At a quarter of that temperature, the middle 90% of the states at the Fermi level have gaps of 0.127 to 0.177 meV, a spread of 34% of their mean. With a transition under 1 K, that spread is unsure, and isn't among the values.", "With an eighth of the points on the mesh for the Fermi surface, λ comes out 1% higher, and the transition within 0.1 K. The full mesh's density of states is within 3% of the converged one. The phonons' own mesh wasn't refined. At q = (0.5, 0, 0) and q = (0.5, 0.5, 0) in the reciprocal axes of the cell that is given, where a distortion would double the primitive cell, the phonons are merely interpolated, so an instability there could be missed.", "The remaining notes are on the crystal's structure and ground state.", "Learned potentials relaxed some other structures of this formula and put them higher, and DFT didn't calculate them, so one may still be lower."]}, "run_times": {"this_property": ["Our DFT code, r²SCAN single point (2 atoms, 256 k-points): 4 s on 4 vCPUs (Intel Xeon).", "Our DFT code, r²SCAN relaxation, 2 runs (2 atoms, 2 steps): 6 s (13×13×13 k-mesh) and 8 s (4,000 k-points) on 4 vCPUs (Intel Xeon).", "Our DFT code, r²SCAN DFPT electron–phonon coupling with its ground state, Boltzmann resistivity and Eliashberg equations (2 atoms, 1,458 k-points, 54-point q-mesh, 21,296-point fine k- and q-mesh): 3.2 min on 16 vCPUs (Intel Xeon).", "Together these used 52 vCPU-minutes."]}}